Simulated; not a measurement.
{"formula": "Mg2HfO4", "space_group": "C2/m", "property": "Seebeck coefficient against doping and temperature", "of": {"carriers": "electrons"}, "method": {"name": "Boltzmann equation at a constant relaxation time, on HSE06's bands with spin–orbit coupling, as our own script fitted them to its levels and r²SCAN's", "program": "The DFT code and BoltzTraP2 26.3.1", "known_error": "In our only tests with gaps over 1 eV in r²SCAN, on three oxides and TiCoSb, whose gaps reach 2.2 eV, it fell short of all 14 measured coefficients, typically by a third."}, "notes": ["BoltzTraP2 interpolated the bands from 328 k-points that symmetry leaves distinct, and misses further points near the edges by about 1 meV.", "Each mass is that of one parabolic band with as many electrons and the same conductivity or Seebeck coefficient.", "The values without an axis are for grains of all orientations side by side. In so low a symmetry the axes are the conductivity's principal ones, which are found anew at each doping and temperature.", "While one sign of carrier conducts, the coefficient depends on how the relaxation time changes with energy, and not on its length. The second set of values has scattering in proportion to the density of states, which in doped crystals missed measurements by more, nearly always falling short, and sometimes had the wrong sign.", "The highest power factor is sought among the dopings of 10¹⁷ to 10²¹ per cm³ that give the coefficient the carriers' own sign, and leave the Fermi level within 0.5 eV of the gap.", "Doping only moves the Fermi level in the static crystal's bands, which is crude at 10²¹ per cm³. Phonon drag and polarons are left out, and whether the crystal can be so doped or so heated isn't calculated.", "The remaining notes are on the crystal's structure and ground state.", "The gap in r²SCAN is typically 20 to 30% too narrow, by our tests."], "caution": "Some of these results are doubtful; see the notes after them.", "structure": {"cell": {"a": 10.979, "b": 3.302, "c": 5.133, "beta": 106.39}, "sites": [["Mg", "4i", 0.3538, 0, 0.4777], ["Hf", "2a", 0, 0, 0], ["O", "4i", 0.1628, 0, 0.3217], ["O", "4i", 0.4478, 0, 0.2057]], "relaxed_in": "r²SCAN", "starting_structure": "a calculated one from the Alexandria database"}, "values": {"net_doping_per_cm3": [1e+18, 1e+19, 1e+20, 1e+21], "seebeck_coefficient_microvolt_per_K": {"300 K": [-416, -224, -76, null], "600 K": [-508, -312, -137, -43], "900 K": [-565, -368, -183, -64]}, "seebeck_coefficient_with_scattering_by_density_of_states_microvolt_per_K": {"300 K": [-364, -178, -45, null], "600 K": [-454, -259, -90, 3], "900 K": [-505, -308, -126, -3]}, "seebeck_coefficient_by_axis_microvolt_per_K": {"best conducting": {"300 K": [-418, -226, -78, null], "600 K": [-512, -316, -142, -54], "900 K": [-572, -375, -192, -81]}, "second": {"300 K": [-415, -224, -75, null], "600 K": [-506, -311, -134, -30], "900 K": [-560, -363, -177, -44]}, "third": {"300 K": [-413, -221, -72, null], "600 K": [-502, -306, -129, -24], "900 K": [-554, -357, -171, -36]}}, "conductivity_over_relaxation_time_1e18_per_ohm_m_s": {"300 K": [0.052, 0.52, 4.8, null], "600 K": [0.049, 0.49, 4.6, 33], "900 K": [0.046, 0.46, 4.4, 31]}, "conductivity_over_relaxation_time_by_axis_1e18_per_ohm_m_s": {"best conducting": {"300 K": [0.073, 0.72, 6.9, null], "600 K": [0.07, 0.7, 6.7, 56], "900 K": [0.067, 0.67, 6.5, 55]}, "second": {"300 K": [0.05, 0.5, 4.6, null], "600 K": [0.047, 0.47, 4.4, 27], "900 K": [0.043, 0.43, 4.1, 25]}, "third": {"300 K": [0.034, 0.33, 3.0, null], "600 K": [0.031, 0.31, 2.8, 15], "900 K": [0.028, 0.28, 2.6, 14]}}, "fermi_level_above_the_conduction_band_bottom_eV": {"300 K": [-0.06, 0.01, 0.13, null], "600 K": [-0.18, -0.05, 0.11, 0.5], "900 K": [-0.32, -0.13, 0.08, 0.48]}, "conductivity_mass_in_electron_masses": {"300 K": [0.54, 0.54, 0.58, null], "600 K": [0.57, 0.57, 0.61, 0.87], "900 K": [0.61, 0.61, 0.64, 0.9]}, "seebeck_mass_in_electron_masses": {"300 K": [0.55, 0.55, 0.57, null], "600 K": [0.56, 0.56, 0.58, 0.72], "900 K": [0.58, 0.58, 0.6, 0.73]}, "highest_power_factor_over_relaxation_time_1e10_W_per_m_K2_s": {"300 K": 3.2, "600 K": 8.7, "900 K": 16}, "doping_at_that_power_factor_per_cm3": {"300 K": 4e+19, "600 K": 1e+20, "900 K": 2e+20}, "seebeck_coefficient_at_that_power_factor_microvolt_per_K": {"300 K": -130, "600 K": -134, "900 K": -134}, "gap_of_these_bands_eV": 5.48}, "ground_state": {"method": "r²SCAN", "program": "dft", "energy_above_hull_meV_per_atom": 90, "magnetic_order": "none"}, "notes_on_the_results": {"notes": ["The bands are r²SCAN's, corrected by a fit to HSE06's own levels at 63 k-points. Near the edges the fit misses a point that is left out of it by about 1 meV, on average.", "The bands have a gap of 5.48 eV, against a gap of 4.42 eV in r²SCAN with spin–orbit coupling.", "Within 0.3 eV of their bottom, the conduction bands have minima at Γ (one valley).", "A null Seebeck coefficient at one doping is where the Fermi level would lie over 0.5 eV beyond the gap, which wasn't calculated."]}, "run_times": {"this_property": ["r²SCAN+SOC single point with band energies, 4 runs (7 atoms, 120 k-points): from 6 s (bands at 25 k-points) to 12 s (bands at 152 k-points) on 16 vCPUs (AMD EPYC), summing to 40 s.", "r²SCAN+SOC single point with band energies (7 atoms, 120 k-points, bands at 13 k-points): 16 s on 4 vCPUs (AMD EPYC).", "Gaussian-process model of a hybrid's correction to the bands, 3 runs: 1 to 2 s each on 4 vCPUs (AMD EPYC), summing to 4 s.", "HSE06+SOC single point with band energies, 2 runs (7 atoms, 72 k-points, light settings): 34 s (bands at 17 k-points) and 43 s (bands at 21 k-points) on 16 vCPUs (AMD EPYC).", "BoltzTraP2, band interpolation and Boltzmann transport (7 atoms, 6 bands, 328 irreducible k-points): 10 s on 4 vCPUs (AMD EPYC).", "BoltzTraP2, band interpolation and search for valleys (7 atoms, 6 bands, 328 irreducible k-points): 7 s on 4 vCPUs (AMD EPYC).", "Together these used 34 vCPU-minutes."]}}